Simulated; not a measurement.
{"formula": "NaNiO2", "space_group": "C2/m", "property": "the elastic constants, and the bulk, shear and Young's moduli", "method": {"name": "small strains, starting from the crystal as relaxed in PBE+U (U = 6.2 eV on Ni)", "program": "our DFT code", "run_in": "PBE+U", "as_run": ["Our DFT code strained the relaxed crystal, in PBE+U."], "in_general": "The cell is strained slightly along each independent direction, its atoms are relaxed, and the elastic constants are read from the stresses, in the ground state's own method and magnetic order. The moduli are Hill's means for a dense polycrystal at 0 K. They say how a perfect crystal gives at first, and nothing of when it yields or breaks. Our DFT code, VASP or ABINIT gives the forces and stresses, and our own scripts fit the constants to them. Outside our DFT code they also relax the atoms, and they correct VASP's stress for its cutoff."}, "notes": ["Our DFT code strained the relaxed crystal, in PBE+U."], "structure": {"cell": {"a": 5.46, "b": 2.91, "c": 5.67, "beta": 111.26}, "sites": [["Na", "2a", 0, 0, 0], ["Ni", "2d", 0, 0.5, 0.5], ["O", "4i", 0.2126, 0, 0.6993]], "relaxed_in": "PBE+U (U = 6.2 eV on Ni)", "starting_structure": "a measured one from the Crystallography Open Database"}, "values": {"bulk_modulus_in_GPa": 94, "shear_modulus_in_GPa": 62, "Young's_modulus_in_GPa": 153}, "notes_on_the_results": {"notes": ["Elastic constants in GPa (atoms relaxed under strains of about 1%, x along a and y in the plane of a and b): C₁₁ = 158, C₁₂ = 59.9, C₁₃ = 44.9, C₂₂ = 215, C₂₃ = 49.4, C₃₃ = 177, C₄₄ = 56.9, C₅₅ = 56.3, C₆₆ = 73.4, C₁₅ = 4.3, C₂₅ = 10.9, C₃₅ = 7.1, C₄₆ = 15.6.", "A polycrystal, by Hill's mean: bulk modulus 94.0 GPa, shear modulus 62.3 GPa, Young's modulus 153 GPa, Poisson's ratio 0.23."]}, "run_times": {"this_calculation": ["Our DFT code, PBE+U relaxation in a fixed cell for the elastic constants, 9 runs (8 atoms, 3,588 k-points, spin-polarised): from 44 s (1 step) to 7.2 min (4 steps) on 16 vCPUs (AMD EPYC), summing to 25 min."]}}